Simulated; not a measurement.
{"formula": "Bi2NiOsO8", "space_group": "P-1", "property": "relaxed structure and formation energy", "method": {"name": "r²SCAN+U (U = 2.4 eV on Ni)", "program": "dft", "known_error": "On oxides and halides with a U in our tests, it missed measured formation enthalpies by 0.03 eV per atom and volumes by 1% on average. Its competing phases and elements may have used any of our builds. Put on one zero, their energies agreed within 0.13 meV per atom in nine of ten, but about one magnetic run in fifty ended in another state."}, "notes": ["A learned potential took the relaxation's first steps, and DFT finished it. No distortion of lower symmetry was looked for, except any that an order of spins or orbitals brings, so the crystal may be unstable against one.", "The values with spin–orbit coupling rest on a further run, with no atom moved and the spins started along c. All the others leave it out. In our tests on four compounds of Pb, formation energies lay 0.12 eV per atom below measured enthalpies on average without the coupling, and 0.03 below with it.", "The hull is built from a list of measured and predicted phases of these elements, in the same method. Most of those were relaxed by a learned potential and then loosely by DFT, which in a few left the potential's cell as it was.", "The energies of the metals with a U, and of O₂, F₂ and Cl₂, each have a shift that is fitted to measured formation enthalpies.", "A label such as O1 counts that element's sites, in the structure's order.", "Our list of phases has no other structure of this formula, so none was compared.", "r²SCAN+U can choose the wrong magnetic order, or give one to a crystal that really has none."], "caution": "Some of these results are doubtful; see the notes after them.", "structure": {"cell": {"a": 5.57, "b": 5.747, "c": 6.019, "alpha": 75.52, "beta": 77.08, "gamma": 68.38}, "sites": [["Bi", "2i", 0.4219, 0.3508, 0.2797], ["Ni", "1a", 0, 0, 0], ["Os", "1b", 0, 0, 0.5], ["O", "2i", 0.1743, 0.1148, 0.2183], ["O", "2i", 0.1978, 0.0859, 0.6603], ["O", "2i", 0.2554, 0.6752, 0.5132], ["O", "2i", 0.2767, 0.6782, 0.0185]], "relaxed_in": "r²SCAN+U (U = 2.4 eV on Ni)", "before_relaxation": {"source": "a calculated one from the Alexandria database", "space_group": "P-1", "cell": {"a": 5.615, "b": 5.693, "c": 6.136, "alpha": 75.63, "beta": 78.04, "gamma": 69.74}, "sites": [["Bi", "2i", 0.4292, 0.3475, 0.2782], ["Ni", "1a", 0, 0, 0], ["Os", "1b", 0, 0, 0.5], ["O", "2i", 0.1704, 0.1215, 0.2198], ["O", "2i", 0.2063, 0.0867, 0.6558], ["O", "2i", 0.2509, 0.6721, 0.5115], ["O", "2i", 0.2783, 0.6792, 0.0202]]}}, "values": {"formation_energy_eV_per_atom": -1.198, "energy_above_hull_meV_per_atom": 55, "band_gap_eV": 0.0, "states_at_fermi_level_per_eV_per_atom": 0.017, "unenhanced_sommerfeld_coefficient_mJ_per_K2_per_mol_of_atoms": 0.04, "density_g_per_cm3": 7.69, "volume_Å3_per_atom": 14.3, "magnetic_order": "antiferromagnetic", "kind_of_order_is_decided_in_this_method": true, "net_moment_μB_per_formula_unit": 0.0, "formation_energy_with_spin_orbit_eV_per_atom": -1.119, "band_gap_with_spin_orbit_eV": 0.0, "states_at_fermi_level_with_spin_orbit_per_eV_per_atom": 0.02, "dimensions_of_bonding": 3, "is_polar": false, "nearest_neighbours_Å": {"Os–O": 1.85, "Ni–O": 1.92, "Bi–O": 2.15}, "neighbours": {"Bi": "7 O at 2.15 to 2.74 Å", "Ni": "6 O (2 at 1.92, 2 at 2.13 and 2 at 2.14 Å) [NiO₆ octahedron, uneven bonds, angles 75 to 105°]", "Os": "6 O (2 at 1.85, 2 at 1.87 and 2 at 1.88 Å) [OsO₆ octahedron]", "O1": "1 Os at 1.85 Å, 1 Ni at 2.14 Å and 1 Bi at 2.39 Å", "O2": "1 Os at 1.87 Å, 1 Ni at 2.13 Å (Os–O–Ni 97°) and 2 Bi at 2.62 and 2.74 Å", "O3": "1 Os at 1.88 Å and 2 Bi at 2.35 and 2.40 Å", "O4": "1 Ni at 1.92 Å and 2 Bi at 2.15 and 2.16 Å"}, "shortest_distances_of_other_pairs_Å": {"Ni–Os": 3.01, "Bi–Ni": 3.43, "Bi–Bi": 3.46, "Bi–Os": 3.46}, "lowest_mixture_of_other_formulas": [{"formula": "OsO4", "space_group": "C2/c", "share_of_atoms": 0.417, "formation_energy_eV_per_atom": -1.141, "structure_is_from": "the Materials Project"}, {"formula": "Bi2O3", "space_group": "P2_1/c", "share_of_atoms": 0.417, "formation_energy_eV_per_atom": -1.373, "structure_is_from": "the Materials Project"}, {"formula": "NiO", "space_group": "Fm-3m", "share_of_atoms": 0.167, "formation_energy_eV_per_atom": -1.234, "structure_is_from": "the Materials Project"}], "energy_above_that_mixture_meV_per_atom": 55}, "notes_on_the_results": {"notes": ["The states at the Fermi level are averaged over about 0.1 eV. The mesh of k-points doesn't resolve so few, so they and the Sommerfeld coefficient are only rough.", "Through its 7 O, Bi shares edges with 3 Bi, 1 Ni and 2 Os, and corners with 3 Ni and 1 Os. Through its 6 O, Ni shares edges with 2 Bi and 2 Os, and corners with 6 Bi. Through its 6 O, Os shares edges with 4 Bi and 2 Ni, and corners with 2 Bi.", "The formation energy is relative to rhombohedral Bi, Ni's fitted energy, hcp Os and O₂'s fitted energy.", "Occupations of the d shells' natural orbitals, out of 1 for each spin, with U = 2.4 eV on Ni: Ni, majority 1.00 × 2, 0.99 × 2, 0.93 and minority 1.00 × 2, 0.99, 0.18, 0.13.", "The electrons with a U may settle in several states, and this is the lowest that a search found in this cell.", "Any gap is under 0.05 eV, as the valence and conduction bands touch or nearly do.", "With spin–orbit coupling any gap is at most 0.05 eV.", "The crystal comes out as a metal with its U, which suits insulators: a U favours moments, and an order of charges or orbitals that would open a gap can be missed."]}, "run_times": {"relaxation_and_ground_state": ["The learned potential PET-OMat, first guess at the structure, which DFT may not use (12 atoms): 9 s on 4 vCPUs (AMD EPYC).", "r²SCAN+U single point, 3 runs (12 atoms): from 20 s (120 k-points, light settings) to 42 s (60 k-points, spin-polarised) on 4 vCPUs (Intel Xeon), summing to 88 s.", "r²SCAN+U single point, 19 runs (spin-polarised): from 6 s (12 atoms, 120 k-points, light settings) to 50 s (24 atoms, 280 k-points) on 16 vCPUs, summing to 5.5 min.", "r²SCAN+U search for the lowest filling of the orbitals, 2 runs (spin-polarised, light settings): 30 s (12 atoms, 18 k-points) and 61 s (24 atoms, 12 k-points) on 4 vCPUs (Intel Xeon).", "r²SCAN+U relaxation, 2 runs (spin-polarised): 30 s (12 atoms, 240 k-points, 7 steps) and 65 s (24 atoms, 120 k-points, 8 steps) on 16 vCPUs.", "r²SCAN+U single point with band energies, 3 runs (24 atoms, 280 k-points, spin-polarised): from 79 s (bands at 15 k-points) to 95 s (bands at 24 k-points) on 16 vCPUs, summing to 4.3 min.", "r²SCAN+U single point with density of states (24 atoms, 60 k-points, 480-point k-mesh for the density of states, spin-polarised): 82 s on 16 vCPUs (Intel Xeon).", "r²SCAN+U+SOC single point with density of states (24 atoms, 60 k-points, 480-point k-mesh for the density of states): 19 min on 16 vCPUs (Intel Xeon).", "r²SCAN+U+SOC single point with band energies (24 atoms, 60 k-points, bands at 13 k-points): 2.9 min on 16 vCPUs (Intel Xeon).", "Together these used 9.5 vCPU-hours."]}}